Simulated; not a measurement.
{"step": "cyclo[CH2CH2CH2CHCHCH]* → chd* + H*", "abbreviations": {"chd": "1,3-cyclohexadiene, C6H8"}, "face": "hexagonal MoSi₂(10-11)", "about": "Part of a network of reactions for the thermal atomic layer deposition of MoSi2 on itself. The slab was cut from the crystal at rev-vdW-DF2's lattice (a = 4.612, c = 6.600 Å), and is 6.8 Å thick, with its lowest 45% of atoms held and Si outermost. In rev-vdW-DF2 it had the lowest surface energy, by only 0.7%, of 24 endings of 6 low-index faces that aren't polar, each in its smallest cell, at chemical potentials midway between those of the film's equilibria with its two neighbouring solids. In rev-vdW-DF2's tests of this slab with Cl, CO and an adatom, a finer k-mesh than the energies' moved an energy of adsorption by up to 0.02 eV (1.5%), a wider cell (where the site was the same) by 0.02 eV (1.3%), and more held layers by 0.03 eV (2.0%), where the percentages are of those energies' mean size. The solid MoSi2 of a cycle's reactions is the usual form, against which this one's static energy is +0.028 eV an atom in rev-vdW-DF2. The film is taken to be this form of the crystal, though it may grow in another, or be amorphous.", "method": "Plane-wave PAW DFT in our DFT code. rev-vdW-DF2 made the structures and vibrations, from starts that learned potentials proposed, and r²SCAN+rVV10, optB88-vdW and RPBE are single points on those structures. optB88-vdW is close kin to rev-vdW-DF2, so their agreement shows little, and RPBE has no dispersion, so it binds large fragments too weakly. A star marks what is adsorbed. Each fragment is alone in its cell on a clean face, where a film that grows is crowded and rough. Energies are electronic, with no zero-point energy unless they say so. The slab is Mo18Si42, with its lowest 27 atoms held, in a cell of 1.07 nm² by 25 Å, with a dipole correction. Its k-mesh is 2×2 shifted for structures and 3×3 for energies, which are extrapolated from a Gaussian smearing of 0.2 eV. Each energy had a search for lower electronic states. rev-vdW-DF2's also tested for a magnet, and the other methods have spin only where it found one. Wavenumbers are with the slab held still, so by the reduced mass the stretch of a bond to one of its atoms is too low, by up to about half where that atom is much the lighter. Reactants and products are each at their lowest found, and apart, from runs that aren't among those timed here. Atoms count as bonded within 1.22 times the sum of their covalent radii plus 0.1 Å, and hollows of different stacking aren't told apart.", "search": "The learned potential PET-MAD began 18 scans and 40 guesses with the bonds half made, and refined the lowest, which it also tried at 24 other places. Another learned potential climbed from 32 copies of the lowest tops. DFT tried 4 of the lowest paths, and a lower one may exist. Moves between sites and conformers are taken to be faster than the step. One calculator jumped between all these structures, which is the likely cause of any warning on its trajectory's energy.", "known_errors": ["Against 15 barriers of small molecules on Ru, Rh, Ir and NiAl, derived from measurements (three are those of functionals that match molecular beams, one of them RPBE), the mean absolute error was 0.41 eV (46% of the mean size) in rev-vdW-DF2, 0.50 (55%) in r²SCAN+rVV10, 0.35 (39%) in optB88-vdW and 0.16 (18%) in RPBE. On average rev-vdW-DF2 put the 7 from the gas 0.56 eV (77%) too low, the 5 splittings on the surface 0.29 eV (31%) too low and the 3 recombinations 0.28 eV (22%) too high. In rev-vdW-DF2, 29 differences between them of over 0.2 eV (0.87 on average) were 58% off, and 86% had the right sign. So rev-vdW-DF2 missed our pass mark (0.2 eV and 25%, with differences under 50% off and 85% right in sign). RPBE met it. Trends between faces are barely tested. No measured case had a halogen, a precursor or a large ligand, or was on Mo or a silicide.", "A random 162 steps were searched again on PET-MAD alone, about three times as hard and from another seed. In rev-vdW-DF2 its top was over 0.1 eV lower (about 14% of a typical barrier) in 24, and that much higher in 11. Only 10 of the lower ones were converged saddles that lead to the products, and those were at most 0.5 eV lower.", "As a test of the program alone, VASP made r²SCAN+rVV10 single points on the same structures for 1099 steps of smaller fragments without spin. Its barriers differed from our DFT code's by a mean 0.004 eV (0.6% of their mean size), and by at most 0.03."], "outcome": "The top is a saddle that was converged on DFT's forces, with a negative curvature along its mode. DFT relaxations from its two sides gave the structures before and after it. Those could stop at 0.05 eV/Å, so either may be a shelf and no true minimum.", "top_above_the_reactants_eV": {"rev-vdW-DF2": 0.92, "r²SCAN+rVV10": 0.91, "optB88-vdW": 1.0, "RPBE": 1.17, "range": "0.26 eV, 26% of their mean size (0.09 eV without RPBE)"}, "reaction_energy_eV": {"rev-vdW-DF2": -0.16, "r²SCAN+rVV10": -0.28, "optB88-vdW": -0.13, "RPBE": -0.05, "range": "0.23 eV, 148% of their mean size (0.15 eV without RPBE)", "signs": "agree"}, "rates": {"about": "By transition-state theory, at kT/h over the highest in free energy of the top and the two sides, with no tunnelling, diffusion or count of equivalent paths. Where two fragments meet, a constant is per site, and is to be multiplied by both coverages. The adsorbate's atoms vibrate harmonically on a rigid slab, with imaginary modes and those under 50 cm⁻¹ raised to that, which understates the entropy of what is loosely bound.", "°C": [200, 300, 400], "forward": {"rev-vdW-DF2_zero_point_change_to_the_top_eV": -0.2, "rev-vdW-DF2_prefactor_over_the_top_at_300_°C_per_s": "6.2e+11", "log10_rate_constant_per_s": {"rev-vdW-DF2": [4.1, 5.5, 6.4], "r²SCAN+rVV10": [4.2, 5.6, 6.5], "optB88-vdW": [3.2, 4.8, 5.9], "RPBE": [1.4, 3.3, 4.6], "range": [2.8, 2.3, 1.9], "range_without_RPBE": [1.0, 0.8, 0.6]}}, "backward": {"rev-vdW-DF2_zero_point_change_to_the_top_eV": -0.07, "rev-vdW-DF2_prefactor_over_the_top_at_300_°C_per_s": "3.2e+12", "log10_rate_constant_per_s": {"rev-vdW-DF2": [1.6, 3.6, 5.0], "r²SCAN+rVV10": [0.5, 2.6, 4.1], "optB88-vdW": [1.1, 3.2, 4.6], "RPBE": [0.2, 2.4, 4.0], "range": [1.4, 1.2, 1.0], "range_without_RPBE": [1.1, 1.0, 0.9]}}}, "in_rev-vdW-DF2": {"apart": {"cyclo[CH2CH2CH2CHCHCH]*": "C to 1 Si", "chd*": "C to 1 Si (×2)", "H*": "H to 1 Mo and 1 Si"}, "along_the_path": {"before": {"eV_against_the_top_on_the_structures_mesh": -0.77, "parting_C5–H6_Å": 1.11, "bonded": "C to 1 Si"}, "top": {"eV_against_the_top_on_the_structures_mesh": 0.0, "parting_C5–H6_Å": 1.5, "bonded": "C to 1 Si (×2)"}, "after": {"eV_against_the_top_on_the_structures_mesh": -0.99, "parting_C5–H6_Å": 3.48, "bonded": "C to 1 Si (×2); H to 1 Mo and 1 Si"}}, "at_the_top": {"bonds_to_the_slab_Å": {"C1–Si(s)": [2.09], "C14–Si(s)": [1.96]}, "own_bonds_Å": {"C1–C3": 1.44, "C3–C5": 1.39, "C5–C8": 1.53, "C8–C11": 1.53, "C1–C14": 1.54, "C11–C14": 1.55}, "bader_charge_e": -0.94, "bader_charges_e": {"C1": -0.41, "C3": -0.03, "C5": -0.08, "C8": 0.04, "C11": 0.05, "C14": -0.58}, "work_function_eV": {"clean": 5.07, "with_it": 4.22}, "largest_move_of_a_slab_atom_Å": 0.5, "wavenumbers_cm-1": "1112i 78 103 149 183 257 297 343 421 486 509 597 614 735 804 833 847 873 910 955 956 991 1030 1053 1070 1091 1116 1172 1185 1246 1285 1305 1310 1369 1421 1431 1494 2903 2921 2952 2959 2979 2986 3022 3048", "structure_Å": "C1 0.00 0.00 1.52; H2 1.07 -0.09 1.77; C3 -0.84 -1.02 2.10; H4 -0.43 -2.03 2.18; C5 -2.20 -0.81 2.29; H6 -2.72 -0.87 0.88; H7 -2.78 -1.66 2.68; C8 -2.66 0.57 2.76; H9 -3.14 0.46 3.75; H10 -3.45 0.97 2.09; C11 -1.48 1.55 2.85; H12 -1.85 2.58 2.95; H13 -0.88 1.32 3.75; C14 -0.57 1.43 1.61; H15 0.25 2.16 1.67; Si(s) -0.02 -0.68 -0.46; Si(s) -1.72 1.80 0.07"}}, "run_times": ["a search for a fragment's poses with the learned potential PET-MAD (75 atoms): 692 s on 16 vCPUs (Intel Xeon).", "a search for a step's saddles with the learned potential PET-MAD (75 atoms): 1,522 s on 16 vCPUs (AMD EPYC).", "rev-vdW-DF2 search for a saddle and its ends in our DFT code, with the learned potential PET-MAD choosing the steps, 2 runs (75 atoms): 1,359 to 1,494 s each on 16 vCPUs (Intel Xeon).", "rev-vdW-DF2 relaxation of a slab in our DFT code (60 atoms): 35 s on 16 vCPUs (Intel Xeon).", "rev-vdW-DF2 single point on a slab in our DFT code, with a search for lower electronic states, 3 runs (60 to 75 atoms): 21 to 309 s each on 16 vCPUs (AMD EPYC, Intel Xeon).", "r²SCAN+rVV10 single point on a slab in our DFT code, with a search for lower electronic states, 2 runs (60 to 75 atoms): 64 to 94 s each on 16 vCPUs (AMD EPYC, Intel Xeon).", "optB88-vdW single point on a slab in our DFT code, with a search for lower electronic states, 2 runs (60 to 75 atoms): 29 to 38 s each on 16 vCPUs (Intel Xeon).", "RPBE single point on a slab in our DFT code, with a search for lower electronic states, 2 runs (60 to 75 atoms): 33 to 39 s each on 16 vCPUs (AMD EPYC, Intel Xeon).", "searches for saddles and their ends with a learned potential, and not DFT (75 atoms): 28 s on one shared H100.", "rev-vdW-DF2 force constants of an adsorbate by finite differences in our DFT code, 3 runs (75 atoms): 288 to 703 s each on 16 vCPUs (AMD EPYC, Intel Xeon)."]}